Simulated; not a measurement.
{"formula": "Ca3Pt8Ag", "space_group": "R3m", "property": "plasma frequency and Fermi velocity", "method": {"name": "r²SCAN", "program": "The DFT code and BoltzTraP2 26.3.1", "known_error": "In our tests on 28 metals, its plasma frequencies missed the measured ones by 13% in the median and were mostly too high, most of all in the magnets Fe and FeSn, at 1.7 and 2.6 times the measured."}, "notes": ["BoltzTraP2 interpolated the bands from 290 irreducible k-points. The sums over the Fermi surface are at 300 K, without spin–orbit coupling. The plasma frequency is Drude's, unscreened. All electrons are taken to have one mean free path λ, which isn't calculated. Correlations that make electrons heavier are left out."], "structure": {"cell": {"a": 5.368, "c": 26.331}, "sites": [["Ca", "3a", 0, 0, 0], ["Ca", "3a", 0, 0, 0.1288], ["Ca", "3a", 0, 0, 0.51], ["Pt", "3a", 0, 0, 0.3165], ["Pt", "3a", 0, 0, 0.8167], ["Pt", "9b", 0.1671, 0.8329, 0.3997], ["Pt", "9b", 0.1667, 0.8333, 0.9003], ["Ag", "3a", 0, 0, 0.6314]], "relaxed_in": "r²SCAN", "starting_structure": "a calculated one from the Alexandria database"}, "values": {"plasma_frequency_eV": 4.42, "rms_fermi_velocity_1e5_m_per_s": 4.91, "resistivity_times_mean_free_path_1e-16_ohm_m2": 13.6, "lowest_plasma_frequency_eV": 4.4, "highest_plasma_frequency_eV": 4.45, "resistivity_times_mean_free_path_along_best_axis_1e-16_ohm_m2": 12.9, "resistivity_times_mean_free_path_along_worst_axis_1e-16_ohm_m2": 14.0}, "ground_state": {"method": "r²SCAN", "program": "dft", "energy_above_hull_meV_per_atom": 0, "magnetic_order": "none"}, "notes_on_the_results": {"notes": ["The plasma frequency is 4.40 eV in the ab plane and 4.45 along c, with a root mean square of 4.42. On their own k-mesh, these sums have 0.57 states per eV and atom at the Fermi level.", "The resistivity times λ is 14.0 × 10⁻¹⁶ Ω m² in the ab plane and 12.9 along c, with a harmonic mean of 13.6."]}, "run_times": {"this_property": ["r²SCAN single point with band energies (12 atoms, 242 k-points, bands at 48 k-points): 37 s on 4 vCPUs (AMD EPYC).", "r²SCAN single point with band energies, 4 runs (12 atoms, 242 k-points): from 18 s (bands at 98 k-points) to 46 s (bands at 320 k-points) on 16 vCPUs (AMD EPYC), summing to 2.4 min.", "BoltzTraP2, band interpolation and Boltzmann transport, 3 runs (12 atoms): from 7 s (7 bands, 48 irreducible k-points) to 11 s (8 bands, 290 irreducible k-points) on 4 vCPUs (AMD EPYC), summing to 27 s.", "Together these used 42 vCPU-minutes."]}}